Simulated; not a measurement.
{"formula": "TlCu2TaS4", "space_group": "Ama2", "property": "second-order optical susceptibility", "method": {"name": "r²SCAN perturbation theory to third order, for the electrons at low frequency with the ions held", "program": "The DFT code, with our own scripts for the figures over directions", "known_error": "In our tests on 17 crystals with gaps over 1.5 eV in r²SCAN, a main entry was typically 15% from the one measured with infrared light and at worst 3 times it, in NaNO₂, and small entries were far rougher."}, "notes": ["The response has local fields but no excitons, and keeps r²SCAN's own gap, which is about 2.0 eV on its k-mesh, though a mesh can miss the band edges.", "d is half of χ⁽²⁾, in Voigt's notation with x, y and z along a, b and c. Symmetry, and Kleinman's at low frequency, gives the entries that aren't listed, and all change sign in the inverted crystal.", "A powder's d is Kurtz and Perry's root mean square over orientations, which ignores phase matching. The largest d is a size, without its sign.", "Copper's filled 3d levels lie too high in r²SCAN, which often makes the gap far too narrow, so the electrons' response may be several times too large.", "The tests that give the known error had no compound of Tl.", "The values leave out spin–orbit coupling.", "The remaining notes are on the crystal's structure and ground state.", "r²SCAN puts Cu's and Ag's filled d levels too high, so such a compound's gap is typically 0.6 to 1.1 eV too narrow, and can close.", "With spin–orbit coupling a gap in r²SCAN is usually too narrow, so it needn't be nearer the real one than the gap without."], "caution": "Some of these results are doubtful; see the notes after them.", "values": {"powder_d_pm_per_V": 16.7, "largest_d_with_pump_and_harmonic_polarised_alike_pm_per_V": 25.4, "light_polarised_for_that_d": "at θ = 56° from z and φ = 0° from x", "d_pm_per_V": {"d31": 22.7, "d32": -16.1, "d33": -4.46}, "refractive_indices_for_light_polarised": {"along a": 2.403, "along b": 2.401, "along c": 2.543}, "miller_ratio_pm_per_V": 0.134}, "structure": {"cell": {"a": 7.418, "b": 18.394, "c": 5.521}, "sites": [["Tl", "4b", 0.25, 0.1815, 0], ["Cu", "4a", 0, 0, 0.2265], ["Cu", "4b", 0.25, 0.394, 0.2084], ["Ta", "4b", 0.25, 0.3885, 0.7079], ["S", "4b", 0.25, 0.2909, 0.4539], ["S", "4b", 0.25, 0.493, 0.4715], ["S", "8c", 0, 0.106, 0.4525]], "relaxed_in": "r²SCAN", "starting_structure": "a measured one from the Crystallography Open Database"}, "ground_state": {"method": "r²SCAN", "program": "dft", "energy_above_hull_meV_per_atom": 0, "magnetic_order": "none"}, "notes_on_the_results": {"notes": ["Miller's ratio is the powder's d over the cube of the mean linear susceptibility. The run bounds its own numerical error at 0.01 pm/V in an entry of d.", "A polar vibration, at 19i cm⁻¹, is too near zero to tell whether the crystal would distort."]}, "run_times": {"this_property": ["r²SCAN DFPT Raman tensors and χ⁽²⁾ with their ground state (16 atoms, 48 k-points, further k-points of its own for the field's response): 2.6 min on 16 vCPUs (AMD EPYC)."]}}